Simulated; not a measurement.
{"series": "ZrO2 with n Ba on cation sites and n W on cation sites, in a cell of 32 formula units, stress-free", "what_changes": "the number n", "about": "These values are gathered from the members' own records, and the series may have further members that aren't given here. A pair of members is compared in the methods that have both. The methods disagree on it if two put it in opposite orders, each by more than any stated margin, and it's otherwise too close to tell if one is within that margin. Signs are counted likewise. A percentage is null where the mean size is within the margin. Agreement between methods doesn't show that they're right.", "quantities": [{"quantity": "the monoclinic (P2₁/c) phase's energy over the polar phase's, in meV per formula unit", "methods_and_checks": ["DFT, from structures that the learned potential PET-MAD proposed. Each semilocal functional has its own relaxations, and any other method is a single point on those of r²SCAN+rVV10. The nearest checks against measurements follow, for r²SCAN+rVV10. The tetragonal phase's energy over the monoclinic's at 0 K, against the heats of that change in hot HfO2 and ZrO2: 28% too high on 2 values (mark 30%); the change is 98% off. This missed our marks. Whether the dopants with which one lab found a high remanent polarisation (Y, La, Sr, Ba, Nd, Sm and Er) favour polar over monoclinic HfO2, at 6.25%, more than those with a low one (Al, Ga, In, Mg, Co and Ni): 42 of 42 pairs go the right way. This met our marks. The order within either group wasn't tested. Which way HfO2's phases move with more Y, Sr, Ba, Mg or Ce, against experiment: 5 of 6 go the right way. This met our marks. The wrong one is Mg's."], "members": [{"member": "n = 0 (Zr32O64)", "r²SCAN+rVV10": -34.2, "r²SCAN": -50.4, "PBEsol": -52.7, "LDA": -39.5, "HSE06": -62.7, "RPA@r²SCAN": -39.3}, {"member": "n = 1 (Zr30BaWO64)", "r²SCAN+rVV10": -23.4, "r²SCAN": -35.7, "PBEsol": -40.1, "LDA": -29.6, "HSE06": -44.5}, {"member": "n = 2 (Zr28Ba2W2O64)", "r²SCAN+rVV10": -15.2, "r²SCAN": -32.2, "PBEsol": -28.1, "LDA": -11.8, "HSE06": -48.4}], "agreement": {"margin": 2.0, "all methods": {"on_each_member's_sign": {"agree": 3, "disagree": 0}, "on_each_pair's_order": {"agree": 2, "disagree": 1}}, "r²SCAN against r²SCAN+rVV10": {"on_each_member's_sign": {"agree": 3, "disagree": 0}, "on_each_pair's_order": {"agree": 3, "disagree": 0}, "mean_difference": -15.2, "mean_absolute_difference_as_percent_of_the_mean_size": 62.5, "mean_absolute_difference_in_changes_between_members_as_percent_of_their_mean_size": 24.7}, "PBEsol against r²SCAN+rVV10": {"on_each_member's_sign": {"agree": 3, "disagree": 0}, "on_each_pair's_order": {"agree": 3, "disagree": 0}, "mean_difference": -16.0, "mean_absolute_difference_as_percent_of_the_mean_size": 66.1, "mean_absolute_difference_in_changes_between_members_as_percent_of_their_mean_size": 29.5}, "LDA against r²SCAN+rVV10": {"on_each_member's_sign": {"agree": 3, "disagree": 0}, "on_each_pair's_order": {"agree": 3, "disagree": 0}, "mean_difference": -2.7, "mean_absolute_difference_as_percent_of_the_mean_size": 20.5, "mean_absolute_difference_in_changes_between_members_as_percent_of_their_mean_size": 50.5}, "HSE06 against r²SCAN+rVV10": {"on_each_member's_sign": {"agree": 3, "disagree": 0}, "on_each_pair's_order": {"agree": 2, "disagree": 1}, "mean_difference": -27.6, "mean_absolute_difference_as_percent_of_the_mean_size": 113.7, "mean_absolute_difference_in_changes_between_members_as_percent_of_their_mean_size": 63.7}}}, {"quantity": "the tetragonal (P4₂/nmc) phase's energy over the polar phase's, in meV per formula unit", "methods_and_checks": ["DFT, from structures that the learned potential PET-MAD proposed. Each semilocal functional has its own relaxations, and any other method is a single point on those of r²SCAN+rVV10. The nearest checks against measurements follow, for r²SCAN+rVV10. The tetragonal phase's energy over the monoclinic's at 0 K, against the heats of that change in hot HfO2 and ZrO2: 28% too high on 2 values (mark 30%); the change is 98% off. This missed our marks. Whether the dopants with which one lab found a high remanent polarisation (Y, La, Sr, Ba, Nd, Sm and Er) favour polar over monoclinic HfO2, at 6.25%, more than those with a low one (Al, Ga, In, Mg, Co and Ni): 42 of 42 pairs go the right way. This met our marks. The order within either group wasn't tested. Which way HfO2's phases move with more Y, Sr, Ba, Mg or Ce, against experiment: 5 of 6 go the right way. This met our marks. The wrong one is Mg's."], "members": [{"member": "n = 0 (Zr32O64)", "r²SCAN+rVV10": 26.8, "r²SCAN": 30.4, "PBEsol": 26.0, "LDA": 10.1, "HSE06": 31.7, "RPA@r²SCAN": 24.3}, {"member": "n = 1 (Zr30BaWO64)", "r²SCAN+rVV10": 8.3, "r²SCAN": 8.6, "PBEsol": 10.4, "LDA": 1.1, "HSE06": 9.6}, {"member": "n = 2 (Zr28Ba2W2O64)", "note": "Its own record lists a doubt. The cell that is listed as tetragonal is so only on average. It has distorted with the cell's own period, and only 64% of the Hf and Zr that could have eight bonds keep them. An undistorted tetragonal phase would lie higher.", "r²SCAN+rVV10": -26.9, "r²SCAN": -23.1, "PBEsol": -24.0, "LDA": -30.2, "HSE06": -21.9}], "agreement": {"margin": 2.0, "all methods": {"on_each_member's_sign": {"agree": 2, "disagree": 0, "too_close_to_tell": 1}, "on_each_pair's_order": {"agree": 3, "disagree": 0}}, "r²SCAN against r²SCAN+rVV10": {"on_each_member's_sign": {"agree": 3, "disagree": 0}, "on_each_pair's_order": {"agree": 3, "disagree": 0}, "mean_difference": 2.57, "mean_absolute_difference_as_percent_of_the_mean_size": 12.4, "mean_absolute_difference_in_changes_between_members_as_percent_of_their_mean_size": 6.5}, "PBEsol against r²SCAN+rVV10": {"on_each_member's_sign": {"agree": 3, "disagree": 0}, "on_each_pair's_order": {"agree": 3, "disagree": 0}, "mean_difference": 1.4, "mean_absolute_difference_as_percent_of_the_mean_size": 9.4, "mean_absolute_difference_in_changes_between_members_as_percent_of_their_mean_size": 6.9}, "LDA against r²SCAN+rVV10": {"on_each_member's_sign": {"agree": 2, "disagree": 0, "too_close_to_tell": 1}, "on_each_pair's_order": {"agree": 3, "disagree": 0}, "mean_difference": -9.07, "mean_absolute_difference_as_percent_of_the_mean_size": 43.9, "mean_absolute_difference_in_changes_between_members_as_percent_of_their_mean_size": 25.0}, "HSE06 against r²SCAN+rVV10": {"on_each_member's_sign": {"agree": 3, "disagree": 0}, "on_each_pair's_order": {"agree": 3, "disagree": 0}, "mean_difference": 3.73, "mean_absolute_difference_as_percent_of_the_mean_size": 18.1, "mean_absolute_difference_in_changes_between_members_as_percent_of_their_mean_size": 6.9}}}, {"quantity": "the polar phase's gap, in eV", "methods_and_checks": ["DFT, from structures that the learned potential PET-MAD proposed. Each semilocal functional has its own relaxations, and any other method is a single point on those of r²SCAN+rVV10. The gap counts a defect's level. The nearest checks against measurements follow. The HSE06 gap, against a film of Hf0.5Zr0.5O2: 6% too high on 1 value (mark 10%). This met our marks."], "members": [{"member": "n = 0 (Zr32O64)", "r²SCAN+rVV10": 4.4, "r²SCAN": 4.4, "PBEsol": 3.87, "LDA": 3.9, "HSE06": 5.52, "G₀W₀@r²SCAN": 5.76}, {"member": "n = 1 (Zr30BaWO64)", "r²SCAN+rVV10": 2.72, "r²SCAN": 2.82, "PBEsol": 2.38, "LDA": 2.27, "HSE06": 3.75}, {"member": "n = 2 (Zr28Ba2W2O64)", "r²SCAN+rVV10": 2.95, "r²SCAN": 3.08, "PBEsol": 2.54, "LDA": 2.43, "HSE06": 3.99}], "agreement": {"margin": 0.03, "all methods": {"on_each_member's_sign": {"agree": 3, "disagree": 0}, "on_each_pair's_order": {"agree": 3, "disagree": 0}}, "r²SCAN against r²SCAN+rVV10": {"on_each_member's_sign": {"agree": 3, "disagree": 0}, "on_each_pair's_order": {"agree": 3, "disagree": 0}, "mean_difference": 0.0767, "mean_absolute_difference_as_percent_of_the_mean_size": 2.3, "mean_absolute_difference_in_changes_between_members_as_percent_of_their_mean_size": 7.7}, "PBEsol against r²SCAN+rVV10": {"on_each_member's_sign": {"agree": 3, "disagree": 0}, "on_each_pair's_order": {"agree": 3, "disagree": 0}, "mean_difference": -0.427, "mean_absolute_difference_as_percent_of_the_mean_size": 12.7, "mean_absolute_difference_in_changes_between_members_as_percent_of_their_mean_size": 11.3}, "LDA against r²SCAN+rVV10": {"on_each_member's_sign": {"agree": 3, "disagree": 0}, "on_each_pair's_order": {"agree": 3, "disagree": 0}, "mean_difference": -0.49, "mean_absolute_difference_as_percent_of_the_mean_size": 14.6, "mean_absolute_difference_in_changes_between_members_as_percent_of_their_mean_size": 4.2}, "HSE06 against r²SCAN+rVV10": {"on_each_member's_sign": {"agree": 3, "disagree": 0}, "on_each_pair's_order": {"agree": 3, "disagree": 0}, "mean_difference": 1.06, "mean_absolute_difference_as_percent_of_the_mean_size": 31.7, "mean_absolute_difference_in_changes_between_members_as_percent_of_their_mean_size": 5.4}}}, {"quantity": "the barrier to uniform reversal by the tetragonal structure, in meV per formula unit", "methods_and_checks": ["DFT, from structures that the learned potential PET-MAD proposed. Each semilocal functional has its own relaxations, and any other method is a single point on those of r²SCAN+rVV10. A barrier is its top over the starting state, so it leaves out the larger climb from any lower structure on the way. Barriers have no measured values. The nearest checks against measurements follow, for r²SCAN+rVV10. The steepest slope of a uniform reversal's energy against its polarisation, on the route where it's least, against the coercive fields along c of (111) HfO2 films with Ce, Y or Zr: 7.7 times as large on 5 values (mark 50%). This missed our marks. Films switch by nuclei and moving walls."], "members": [{"member": "n = 0 (Zr32O64)", "r²SCAN+rVV10": 42.2, "r²SCAN": 40.8, "PBEsol": 41.5, "LDA": 39.0, "HSE06": 41.1, "RPA@r²SCAN": 45.6}, {"member": "n = 1 (Zr30BaWO64)", "r²SCAN+rVV10": 29.6, "r²SCAN": 25.7, "PBEsol": 31.0, "LDA": 31.2, "HSE06": 25.6}, {"member": "n = 2 (Zr28Ba2W2O64)", "note": "Its own record lists a doubt. In r²SCAN, the reversed state of the route by the tetragonal structure distorted past our own limits for counting it as that phase, or changed its variant. The free path reaches the same state as the route by the tetragonal structure over a lower top whose rows are also in step, so that band's barrier may be only an upper bound. The rest of the free path needn't be uniform, though.", "PBEsol": 7.1, "LDA": 10.7, "HSE06": 3.7}]}, {"quantity": "the barrier to uniform reversal across the cation planes, in meV per formula unit", "methods_and_checks": ["DFT, from structures that the learned potential PET-MAD proposed. Each semilocal functional has its own relaxations, and any other method is a single point on those of r²SCAN+rVV10. A barrier is its top over the starting state, so it leaves out the larger climb from any lower structure on the way. Barriers have no measured values. The nearest checks against measurements follow, for r²SCAN+rVV10. The steepest slope of a uniform reversal's energy against its polarisation, on the route where it's least, against the coercive fields along c of (111) HfO2 films with Ce, Y or Zr: 7.7 times as large on 5 values (mark 50%). This missed our marks. Films switch by nuclei and moving walls."], "members": [{"member": "n = 0 (Zr32O64)", "r²SCAN+rVV10": 129.1, "r²SCAN": 142.4, "PBEsol": 134.8, "LDA": 130.7, "HSE06": 163.8, "RPA@r²SCAN": 144.0}, {"member": "n = 1 (Zr30BaWO64)", "r²SCAN+rVV10": 118.7, "r²SCAN": 132.0, "PBEsol": 121.4, "LDA": 118.7, "HSE06": 149.4}, {"member": "n = 2 (Zr28Ba2W2O64)", "note": "Its own record lists a doubt. In r²SCAN, the reversed state of the route across the cation planes relaxed to a structure nearer to the tetragonal phase.", "r²SCAN+rVV10": 101.7, "PBEsol": 103.9, "LDA": 103.2, "HSE06": 134.1}], "agreement": {"margin": 2.0, "all methods": {"on_each_member's_sign": {"agree": 3, "disagree": 0}, "on_each_pair's_order": {"agree": 3, "disagree": 0}}, "PBEsol against r²SCAN+rVV10": {"on_each_member's_sign": {"agree": 3, "disagree": 0}, "on_each_pair's_order": {"agree": 3, "disagree": 0}, "mean_difference": 3.53, "mean_absolute_difference_as_percent_of_the_mean_size": 3.0, "mean_absolute_difference_in_changes_between_members_as_percent_of_their_mean_size": 12.8}, "LDA against r²SCAN+rVV10": {"on_each_member's_sign": {"agree": 3, "disagree": 0}, "on_each_pair's_order": {"agree": 3, "disagree": 0}, "mean_difference": 1.03, "mean_absolute_difference_as_percent_of_the_mean_size": 0.9, "mean_absolute_difference_in_changes_between_members_as_percent_of_their_mean_size": 5.8}, "HSE06 against r²SCAN+rVV10": {"on_each_member's_sign": {"agree": 3, "disagree": 0}, "on_each_pair's_order": {"agree": 3, "disagree": 0}, "mean_difference": 32.6, "mean_absolute_difference_as_percent_of_the_mean_size": 28.0, "mean_absolute_difference_in_changes_between_members_as_percent_of_their_mean_size": 14.6}, "r²SCAN against r²SCAN+rVV10": {"on_each_member's_sign": {"agree": 2, "disagree": 0}, "on_each_pair's_order": {"agree": 1, "disagree": 0}, "mean_difference": 13.3, "mean_absolute_difference_as_percent_of_the_mean_size": 10.7, "mean_absolute_difference_in_changes_between_members_as_percent_of_their_mean_size": 0.0}}}, {"quantity": "the barrier on the lowest free path found, in meV per formula unit", "methods_and_checks": ["DFT, from structures that the learned potential PET-MAD proposed. Each semilocal functional has its own relaxations, and any other method is a single point on those of r²SCAN+rVV10. A barrier is its top over the starting state, so it leaves out the larger climb from any lower structure on the way. On a free path the rows of atoms needn't reverse in step, so its barrier depends on the cell's size. The main method is r²SCAN+rVV10. The other methods have only the saddle that is highest in the main one. Barriers have no measured values. The nearest checks against measurements follow, for r²SCAN+rVV10. The steepest slope of a uniform reversal's energy against its polarisation, on the route where it's least, against the coercive fields along c of (111) HfO2 films with Ce, Y or Zr: 7.7 times as large on 5 values (mark 50%). This missed our marks. Films switch by nuclei and moving walls."], "members": [{"member": "n = 0 (Zr32O64)", "note": "Its rows are in step at its top.", "r²SCAN+rVV10": 42.2, "r²SCAN": 40.8, "PBEsol": 41.6, "LDA": 38.3, "HSE06": 40.9}, {"member": "n = 1 (Zr30BaWO64)", "note": "Its own record lists a doubt. On the free path HSE06 has only a point at the r²SCAN+rVV10 top, and is much lower there. Its own top may lie elsewhere on that path and be higher.", "r²SCAN+rVV10": 14.7, "r²SCAN": 10.9, "PBEsol": 16.1, "LDA": 18.1, "HSE06": 9.5}, {"member": "n = 2 (Zr28Ba2W2O64)", "note": "Its rows are in step at its top. Its own record lists a doubt. The structure found as the free path's top lies no higher than an end of its path in HSE06 (-0.1 meV per formula unit), so it's no top there, and isn't given as a barrier.", "r²SCAN+rVV10": 1.1, "r²SCAN": 0.2, "PBEsol": 2.5, "LDA": 6.3}], "agreement": {"margin": 2.0, "all methods": {"on_each_member's_sign": {"agree": 2, "disagree": 0, "too_close_to_tell": 1}, "on_each_pair's_order": {"agree": 3, "disagree": 0}}, "r²SCAN against r²SCAN+rVV10": {"on_each_member's_sign": {"agree": 2, "disagree": 0, "too_close_to_tell": 1}, "on_each_pair's_order": {"agree": 3, "disagree": 0}, "mean_difference": -2.03, "mean_absolute_difference_as_percent_of_the_mean_size": 10.5, "mean_absolute_difference_in_changes_between_members_as_percent_of_their_mean_size": 7.1}, "PBEsol against r²SCAN+rVV10": {"on_each_member's_sign": {"agree": 2, "disagree": 0, "too_close_to_tell": 1}, "on_each_pair's_order": {"agree": 3, "disagree": 0}, "mean_difference": 0.733, "mean_absolute_difference_as_percent_of_the_mean_size": 5.9, "mean_absolute_difference_in_changes_between_members_as_percent_of_their_mean_size": 4.9}, "LDA against r²SCAN+rVV10": {"on_each_member's_sign": {"agree": 2, "disagree": 0, "too_close_to_tell": 1}, "on_each_pair's_order": {"agree": 3, "disagree": 0}, "mean_difference": 1.57, "mean_absolute_difference_as_percent_of_the_mean_size": 21.6, "mean_absolute_difference_in_changes_between_members_as_percent_of_their_mean_size": 22.1}, "HSE06 against r²SCAN+rVV10": {"on_each_member's_sign": {"agree": 2, "disagree": 0}, "on_each_pair's_order": {"agree": 1, "disagree": 0}, "mean_difference": -3.25, "mean_absolute_difference_as_percent_of_the_mean_size": 11.4, "mean_absolute_difference_in_changes_between_members_as_percent_of_their_mean_size": 14.2}}}, {"quantity": "the polarisation that reverses by the tetragonal structure, in μC/cm²", "methods_and_checks": ["DFT, from structures that the learned potential PET-MAD proposed. Each semilocal functional has its own relaxations, and any other method is a single point on those of r²SCAN+rVV10. The nearest checks against measurements follow, for r²SCAN+rVV10. The polarisation by the tetragonal route, against spontaneous ones inferred from Y-doped HfO2 films: 12% off on 3 values (mark 20%). This met our marks. That polarisation, against √3 times the remanent one of (111) HfO2 films with Ce, Y or Zr: 2.1 times as large on 5 values (mark 20%); the changes are 46% off; 2 of 2 go the right way. This missed our marks. A remanent value counts only the part of a film that is polar and switches."], "members": [{"member": "n = 0 (Zr32O64)", "r²SCAN+rVV10": 53.7, "r²SCAN": 51.7, "PBEsol": 54.5, "LDA": 56.4}, {"member": "n = 1 (Zr30BaWO64)", "r²SCAN+rVV10": 52.1, "r²SCAN": 47.1, "PBEsol": 52.6, "LDA": 55.5}, {"member": "n = 2 (Zr28Ba2W2O64)", "note": "Its own record lists a doubt. In r²SCAN, the reversed state of the route by the tetragonal structure distorted past our own limits for counting it as that phase, or changed its variant.", "r²SCAN+rVV10": 39.6, "PBEsol": 43.6, "LDA": 50.8}], "agreement": {"margin": 0.3, "all methods": {"on_each_member's_sign": {"agree": 3, "disagree": 0}, "on_each_pair's_order": {"agree": 3, "disagree": 0}}, "PBEsol against r²SCAN+rVV10": {"on_each_member's_sign": {"agree": 3, "disagree": 0}, "on_each_pair's_order": {"agree": 3, "disagree": 0}, "mean_difference": 1.77, "mean_absolute_difference_as_percent_of_the_mean_size": 3.6, "mean_absolute_difference_in_changes_between_members_as_percent_of_their_mean_size": 24.8}, "LDA against r²SCAN+rVV10": {"on_each_member's_sign": {"agree": 3, "disagree": 0}, "on_each_pair's_order": {"agree": 3, "disagree": 0}, "mean_difference": 5.77, "mean_absolute_difference_as_percent_of_the_mean_size": 11.9, "mean_absolute_difference_in_changes_between_members_as_percent_of_their_mean_size": 60.3}, "r²SCAN against r²SCAN+rVV10": {"on_each_member's_sign": {"agree": 2, "disagree": 0}, "on_each_pair's_order": {"agree": 1, "disagree": 0}, "mean_difference": -3.5, "mean_absolute_difference_as_percent_of_the_mean_size": 6.6, "mean_absolute_difference_in_changes_between_members_as_percent_of_their_mean_size": 187.5}}}, {"quantity": "the polarisation that reverses across the cation planes, in μC/cm²", "methods_and_checks": ["DFT, from structures that the learned potential PET-MAD proposed. Each semilocal functional has its own relaxations, and any other method is a single point on those of r²SCAN+rVV10. The nearest checks against measurements follow, for r²SCAN+rVV10. The polarisation by the tetragonal route, against spontaneous ones inferred from Y-doped HfO2 films: 12% off on 3 values (mark 20%). This met our marks. That polarisation, against √3 times the remanent one of (111) HfO2 films with Ce, Y or Zr: 2.1 times as large on 5 values (mark 20%); the changes are 46% off; 2 of 2 go the right way. This missed our marks. A remanent value counts only the part of a film that is polar and switches."], "members": [{"member": "n = 0 (Zr32O64)", "r²SCAN+rVV10": 66.5, "r²SCAN": 67.8, "PBEsol": 66.2, "LDA": 66.1}, {"member": "n = 1 (Zr30BaWO64)", "r²SCAN+rVV10": 66.8, "r²SCAN": 71.9, "PBEsol": 66.8, "LDA": 66.0}, {"member": "n = 2 (Zr28Ba2W2O64)", "note": "Its own record lists a doubt. In r²SCAN, the reversed state of the route across the cation planes relaxed to a structure nearer to the tetragonal phase.", "r²SCAN+rVV10": 76.6, "PBEsol": 75.1, "LDA": 70.0}], "agreement": {"margin": 0.3, "all methods": {"on_each_member's_sign": {"agree": 3, "disagree": 0}, "on_each_pair's_order": {"agree": 2, "disagree": 0, "too_close_to_tell": 1}}, "PBEsol against r²SCAN+rVV10": {"on_each_member's_sign": {"agree": 3, "disagree": 0}, "on_each_pair's_order": {"agree": 2, "disagree": 0, "too_close_to_tell": 1}, "mean_difference": -0.6, "mean_absolute_difference_as_percent_of_the_mean_size": 0.9, "mean_absolute_difference_in_changes_between_members_as_percent_of_their_mean_size": 14.9}, "LDA against r²SCAN+rVV10": {"on_each_member's_sign": {"agree": 3, "disagree": 0}, "on_each_pair's_order": {"agree": 2, "disagree": 0, "too_close_to_tell": 1}, "mean_difference": -2.6, "mean_absolute_difference_as_percent_of_the_mean_size": 3.7, "mean_absolute_difference_in_changes_between_members_as_percent_of_their_mean_size": 61.4}, "r²SCAN against r²SCAN+rVV10": {"on_each_member's_sign": {"agree": 2, "disagree": 0}, "on_each_pair's_order": {"agree": 0, "disagree": 0, "too_close_to_tell": 1}, "mean_difference": 3.2, "mean_absolute_difference_as_percent_of_the_mean_size": 4.8, "mean_absolute_difference_in_changes_between_members_as_percent_of_their_mean_size": null}}}]}